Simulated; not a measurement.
{"formula": "Na2TmSbTe4", "space_group": "P2/m", "property": "relaxed structure and formation energy", "method": {"name": "r²SCAN+rVV10", "program": "our DFT code"}, "notes": ["A learned potential took the relaxation's first steps, and DFT finished it. No distortion of lower symmetry was looked for, except any that an order of spins or orbitals brings, so the crystal may be unstable against one.", "The values with spin–orbit coupling rest on a further run, with no atom moved. All the others leave it out. In our tests on six compounds, our DFT code and VASP differed by 0.01 eV per atom on average in the coupling's effect on the formation energy.", "The hull is built from a list of measured and predicted phases of these elements, in the same method. Most of those were relaxed by a learned potential and then loosely by DFT, which in a few left the potential's cell as it was.", "A label such as Na1 counts that element's sites, in the structure's order.", "The formation energy is relative to bcc Na, hcp Tm (taken without spin, though weak 5d moments would lower that metal by about 25 meV per atom in r²SCAN with 4f frozen), rhombohedral Sb and trigonal Te.", "Our list of phases has no other structure of this formula, so none was compared.", "Tm is calculated as trivalent, with its 4f electrons held in the core, so their moment and levels are left out. Its PAW file is pslibrary's, regenerated with an added f projector that was set by agreement with VASP.", "Holding 4f in the core leaves false steps in formation energy from one lanthanide to the next. The energy above the hull mostly cancels these steps. A frozen 4f shell overstates the lanthanides' contraction. In our r²SCAN tests against measured cells, insulators' volumes were typically 2% too large with Pr or Nd and 1 to 2% too small with Dy to Tm, against 0.5% too large with Y, La or Lu. Tm's empty 4f level may really lie below the conduction band, and narrow the gap.", "The gap in r²SCAN+rVV10 is typically 20 to 30% too narrow, by our tests.", "Its values with spin–orbit coupling are our DFT code's without it, plus the changes that VASP finds in r²SCAN, since our DFT code can't add it with our PAW files that hold 4f electrons in the core."], "values": {"formation_energy_eV_per_atom": -1.034, "energy_above_hull_meV_per_atom": 4, "band_gap_eV": 1.21, "gap_is_direct": false, "least_direct_gap_eV": 1.45, "density_g_per_cm3": 5.72, "volume_Å3_per_atom": 30.76, "magnetic_order_without_4f_moments": "none", "formation_energy_with_spin_orbit_eV_per_atom": -1.02, "band_gap_with_spin_orbit_eV": 1.13, "least_direct_gap_with_spin_orbit_eV": 1.27, "dimensions_of_bonding": 3, "is_polar": false, "nearest_neighbours_Å": {"Tm–Te": 3.05, "Sb–Te": 3.06, "Na–Te": 3.2}, "neighbours": {"Na1": "6 Te (4 at 3.20 and 2 at 3.21 Å) [NaTe₆ octahedron, angles 86 to 94°]", "Na2": "6 Te (4 at 3.22 and 2 at 3.23 Å) [NaTe₆ octahedron, angles 85 to 95°]", "Tm": "6 Te at 3.05 Å [TmTe₆ octahedron]", "Sb": "6 Te (2 at 3.06 and 4 at 3.07 Å) [SbTe₆ octahedron]", "Te1": "2 Tm at 3.05 Å, 1 Sb at 3.06 Å and 3 Na (1 at 3.21 and 2 at 3.22 Å)", "Te2": "1 Tm at 3.05 Å, 2 Sb at 3.07 Å and 3 Na (2 at 3.20 and 1 at 3.23 Å)"}, "lowest_mixture_of_other_formulas": [{"formula": "NaSbTe2", "space_group": "R-3m", "share_of_atoms": 0.5, "formation_energy_eV_per_atom": -0.532, "structure_is_from": "the Materials Project"}, {"formula": "NaTmTe2", "space_group": "R-3m", "share_of_atoms": 0.5, "formation_energy_eV_per_atom": -1.544, "structure_is_by_analogy": true}], "energy_above_that_mixture_meV_per_atom": 4}, "structure": {"cell": {"a": 7.603, "b": 4.362, "c": 7.831, "beta": 108.65}, "sites": [["Na", "1a", 0, 0, 0], ["Na", "1e", 0.5, 0.5, 0], ["Tm", "1f", 0, 0.5, 0.5], ["Sb", "1g", 0.5, 0, 0.5], ["Te", "2m", 0.2422, 0, 0.731], ["Te", "2n", 0.2531, 0.5, 0.2671]], "relaxed_in": "r²SCAN+rVV10", "before_relaxation": {"source": "a calculated one from the Alexandria database", "space_group": "P2/m", "cell": {"a": 7.684, "b": 4.411, "c": 7.979, "beta": 108.66}, "sites": [["Na", "1a", 0, 0, 0], ["Na", "1e", 0.5, 0.5, 0], ["Tm", "1f", 0, 0.5, 0.5], ["Sb", "1g", 0.5, 0, 0.5], ["Te", "2m", 0.2416, 0, 0.7276], ["Te", "2n", 0.2539, 0.5, 0.2707]]}}, "notes_on_the_results": {"notes": ["Through its 6 Te, Na1 shares edges with 6 Na, 4 Tm and 2 Sb, and corners with 6 Sb. Through its 6 Te, Na2 shares edges with 6 Na, 2 Tm and 4 Sb, and corners with 6 Tm. Through its 6 Te, Tm shares edges with 6 Na, 2 Tm and 4 Sb, and corners with 6 Na. Through its 6 Te, Sb shares edges with 6 Na, 4 Tm and 2 Sb, and corners with 6 Na.", "No moments survive from a start with parallel spins.", "The band gap is indirect, from the zone-boundary point k = (0, 0.5, 0) to the zone-boundary point k = (0.5, 0, 0). The least direct gap lies at the zone-boundary point k = (0.5, 0, 0). Here k is in the reciprocal axes of the conventional cell.", "In VASP's r²SCAN, the gap with spin–orbit coupling is 1.14 eV, against 1.23 eV without it."], "on_the_method": {"known_error": "On compounds with a large volume per atom in our tests, it missed measured formation enthalpies by 0.06 eV per atom and volumes by 1.7% on average. Its competing phases and elements may have used any of our builds. Put on one zero, their energies agreed within 0.13 meV per atom in nine of ten, but about one magnetic run in fifty ended in another state."}}, "run_times": {"relaxation_and_ground_state": ["The learned potential PET-OMat, first guess at the structure, which DFT may not use (8 atoms): 10 s on 4 vCPUs (AMD EPYC).", "Our DFT code, r²SCAN+rVV10 single point, 2 runs (8 atoms): 19 s (36 k-points, spin-polarised) and 25 s (144 k-points) on 4 vCPUs (Intel Xeon).", "Our DFT code, r²SCAN+rVV10 relaxation (8 atoms, 36 k-points, 6 steps): 26 s on 4 vCPUs (Intel Xeon).", "Our DFT code, r²SCAN+rVV10 single point with band energies (8 atoms, 36 k-points, bands at 109 k-points): 9 s on 16 vCPUs (Intel Xeon).", "Our DFT code, r²SCAN+rVV10 single point with band energies, 2 runs (8 atoms, 36 k-points): 10 s (bands at 10 k-points) and 29 s (bands at 52 k-points) on 4 vCPUs (Intel Xeon)."]}}